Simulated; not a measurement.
{"formula": "Ba2AgAl3Ge4", "space_group": "P-4m2", "property": "relaxed structure and formation energy", "method": {"name": "r²SCAN", "program": "dft", "known_error": "On alloys and other crystals with few anions or none in our tests, it missed measured formation enthalpies by 0.05 eV per atom and volumes by 1.5% on average. Its competing phases and elements may have used any of our builds. Put on one zero, their energies agreed within 0.13 meV per atom in nine of ten, but about one magnetic run in fifty ended in another state."}, "notes": ["A learned potential took the relaxation's first steps, and DFT finished it. No distortion of lower symmetry was looked for, except any that an order of spins or orbitals brings, so the crystal may be unstable against one.", "The hull is built from a list of measured and predicted phases of these elements, in the same method. Most of those were relaxed by a learned potential and then loosely by DFT, which in a few left the potential's cell as it was.", "In our tests the cohesive energies of 22 transition metals missed by 0.4 eV per atom on average, and a compound carries its elements' errors in proportion.", "The states at the Fermi level are averaged over about 0.1 eV.", "A label such as Al1 counts that element's sites, in the structure's order.", "The formation energy is relative to bcc Ba, fcc Ag, fcc Al and diamond Ge.", "Our list of phases has no other structure of this formula, so none was compared."], "values": {"formation_energy_eV_per_atom": -0.4, "energy_above_hull_meV_per_atom": 67, "cohesive_energy_eV_per_atom": 3.72, "band_gap_eV": 0.0, "states_at_fermi_level_per_eV_per_atom": 0.2, "unenhanced_sommerfeld_coefficient_mJ_per_K2_per_mol_of_atoms": 0.48, "density_g_per_cm3": 5.49, "volume_Å3_per_atom": 22.82, "magnetic_order": "none", "dimensions_of_bonding": 3, "is_polar": false, "nearest_neighbours_Å": {"Al–Ge": 2.57, "Ag–Ge": 2.73, "Ba–Ge": 3.49}, "neighbours": {"Ba": "8 Ge (4 at 3.49 and 4 at 3.53 Å), 2 Ag at 3.52 Å and 6 Al (2 at 3.52 and 4 at 3.57 Å) [1 more Ge at 4.02 Å]", "Ag": "4 Ge at 2.73 Å, 4 Al at 3.31 Å and 4 Ba at 3.52 Å", "Al1": "4 Ge at 2.73 Å, 4 Ag at 3.31 Å and 4 Ba at 3.52 Å", "Al2": "5 Ge (1 at 2.57 and 4 at 2.65 Å) and 4 Ba at 3.57 Å", "Ge1 and Ge2": "4 Al at 2.65 Å, 4 Ge at 3.31 Å and 4 Ba at 3.49 Å", "Ge3": "3 Al (1 at 2.57 and 2 at 2.73 Å), 2 Ag at 2.73 Å and 4 Ba at 3.53 Å [1 more Ba at 4.02 Å]"}, "lowest_mixture_of_other_formulas": [{"formula": "BaAl2Ge2", "space_group": "Pnma", "share_of_atoms": 0.688, "formation_energy_eV_per_atom": -0.495, "structure_is_from": "the Materials Project"}, {"formula": "BaGe2", "space_group": "Pnma", "share_of_atoms": 0.188, "formation_energy_eV_per_atom": -0.631, "structure_is_from": "the Materials Project"}, {"formula": "Ag4Al", "space_group": "P2_13", "share_of_atoms": 0.125, "formation_energy_eV_per_atom": -0.062, "structure_is_by_analogy": true}], "energy_above_that_mixture_meV_per_atom": 67}, "structure": {"cell": {"a": 4.682, "c": 10.407}, "sites": [["Ba", "2g", 0, 0.5, 0.2519], ["Ag", "1a", 0, 0, 0], ["Al", "1b", 0.5, 0.5, 0], ["Al", "2g", 0, 0.5, 0.6186], ["Ge", "1c", 0.5, 0.5, 0.5], ["Ge", "1d", 0, 0, 0.5], ["Ge", "2g", 0, 0.5, 0.8656]], "relaxed_in": "r²SCAN", "before_relaxation": {"source": "a calculated one from the Alexandria database", "space_group": "P-4m2", "cell": {"a": 4.714, "c": 10.497}, "sites": [["Ba", "2g", 0, 0.5, 0.2512], ["Ag", "1a", 0, 0, 0], ["Al", "1b", 0.5, 0.5, 0], ["Al", "2g", 0, 0.5, 0.6188], ["Ge", "1c", 0.5, 0.5, 0.5], ["Ge", "1d", 0, 0, 0.5], ["Ge", "2g", 0, 0.5, 0.8664]]}}, "notes_on_the_results": {"notes": ["No moments survive from a start with parallel spins."]}, "run_times": {"relaxation_and_ground_state": ["The learned potential PET-MAD, first guess at the structure, which DFT may not use (10 atoms): 12 s on 4 vCPUs (AMD EPYC).", "r²SCAN single point, 4 runs (10 atoms): from 13 s (144 k-points, light settings) to 29 s (75 k-points, spin-polarised) on 4 vCPUs, summing to 90 s.", "r²SCAN relaxation (10 atoms, 192 k-points, 5 steps): 13 s on 16 vCPUs (AMD EPYC).", "r²SCAN single point with band energies (10 atoms, 196 k-points, bands at 121 k-points): 13 s on 16 vCPUs (AMD EPYC).", "Together these used 14 vCPU-minutes."]}}